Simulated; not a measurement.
{"molecule": "La(OEt)3", "what": "The cross section and rate for the ionisation of triethoxolanthanum by electrons, with its polarisability, in the gas", "formula": "C6H15LaO3", "ligands": {"OEt": "ethoxo"}, "about": "Each species is calculated as one molecule in vacuum, in its lowest form found. Molecules are chosen to fill series, and some have never been made.", "series": ["The ions of M(OEt)3, in the gas", "The ions of La(OEt)2X, in the gas", "The ions of LaX3, in the gas", "The ions of LaH₃₋ₙ(OEt)ₙ, in the gas", "The ions of LaCl₃₋ₙ(OEt)ₙ, in the gas", "The ions of La(NH2)₃₋ₙ(OEt)ₙ, in the gas", "The ions of La(OH)₃₋ₙ(OEt)ₙ, in the gas"], "method": {"structure": "The lowest form found of the neutral, a singlet, from starts that the learned potential OrbMol-v2 proposed. It was relaxed in ωB97X-D3(BJ), in PySCF.", "cross_section": "The binary-encounter-Bethe (BEB) model of Kim and Rudd (Phys. Rev. A 50, 3954), a formula with no fitted constant, on the binding and kinetic energies of Hartree–Fock orbitals from PySCF 2.15.1. Those are in def2-TZVP. The level with the largest share (77%) of the orbital that ωB97X-D3(BJ)'s ion lacks is moved to ωB97M-V's vertical ionisation energy, as is any that lies above that, and the others keep Hartree–Fock's energies, which are often too deep. The rates depend strongly on those levels, so they're rougher than the peak. It's the total over all the ions that a collision gives, but leaves out excitation followed by autoionisation. Orbitals of like energies are listed together. Atoms beyond Ne have that basis uncontracted, and SBKJC core potentials, after Huo and Kim (Chem. Phys. Lett. 319, 576). Ionisation from those cores is left out.", "on_G₀W₀'s_levels": "The same sum, on ωB97X-D3(BJ)'s orbitals in that basis, with their binding energies from PySCF's G₀W₀ (density-fitted, by analytic continuation), and with no level moved. Each estimates a band of the photoelectron spectrum, without spin–orbit coupling, though beyond about 20 eV a real band often breaks up into satellites. Levels that DFT puts deeper than 40 eV only keep DFT's energies, and are marked so. A level's make-up is Löwdin's, in the free atoms' orbitals.", "dipole_and_polarisability": "ωB97M-V without its VV10 term, in PySCF, with all electrons in x2c-TZVPPall and diffuse functions. The polarisability is the electronic part alone, from the dipole in small static fields."}, "checks_against_measurements": ["On 1 measured peak cross section of a transition metal's compound, BEB on Hartree–Fock's levels is off by 0.30 Å² (2.0%), but that is too few to judge. BEB on G₀W₀'s levels is off by 9.7%.", "The rates, and the cross sections away from the peak, aren't checked.", "On 23 measured first photoelectron bands of transition metals' compounds (mostly closed shells), G₀W₀ is off by a mean of 0.25 eV (2.6%) and at most 0.7 eV, which passes the limit of 5% that was set beforehand. Their deeper levels aren't checked.", "On 16 measured polarisabilities (of hydrides, halides, three metallocenes and OsO4), ωB97M-V is off by a mean of 0.31 Å³ (3.6%), which passes the limit of 6% that was set beforehand, as do its trends. It had no case like this one, so this counts as unchecked."], "vertical_ionisation_energy_eV": {"ωB97M-V": 9.03, "PBE0-D3(BJ)": 8.42, "r²SCAN-D4": 7.95, "B2GP-PLYP-D3(BJ)": 9.11}, "Hartree–Fock_orbitals_[binding_eV,kinetic_eV,electrons]": [[10.6, 51.6, 4, "moved to the ionisation energy"], [10.8, 50.0, 6], [11.0, 50.4, 2], [13.6, 34.4, 8], [13.8, 33.2, 4], [14.7, 43.4, 6], [16.0, 36.9, 4], [16.3, 38.9, 2], [16.7, 28.1, 6], [21.5, 39.0, 6], [25.8, 37.4, 4], [26.4, 38.4, 2], [27.5, 26.3, 2], [27.9, 30.4, 4], [34.8, 66.5, 6], [48.1, 17.2, 2], [305.5, 436.0, 12], [557.5, 794.4, 6]], "BEB_cross_section_Å²": {"10 eV": 0.236, "12 eV": 1.11, "15 eV": 3.31, "20 eV": 8.73, "30 eV": 16.9, "50 eV": 24.4, "70 eV": 26.4, "100 eV": 26.1, "200 eV": 21.2, "500 eV": 12.6, "1000 eV": 7.7}, "its_peak": {"eV": 80, "Å²": 26.5}, "BEB_rate_coefficient_for_Maxwellian_electrons_m³_per_s": {"kT = 2 eV": {"value": 6.1e-16, "with_the_methods'_highest_and_lowest_ionisation_energies": [6e-16, 9.6e-16]}, "kT = 3 eV": {"value": 4.9e-15, "with_the_methods'_highest_and_lowest_ionisation_energies": [4.8e-15, 6.3e-15]}, "kT = 5 eV": {"value": 3.2e-14, "with_the_methods'_highest_and_lowest_ionisation_energies": [3.2e-14, 3.7e-14]}, "kT = 10 eV": {"value": 1.7e-13, "with_the_methods'_highest_and_lowest_ionisation_energies": [1.7e-13, 1.8e-13]}}, "on_G₀W₀'s_levels": {"G₀W₀_levels_[binding_eV,kinetic_eV,electrons,make-up]": [[9.3, 54.5, 6, "72% O 2p"], [9.6, 53.1, 4, "66% O 2p"], [9.7, 49.5, 2, "61% O 2p"], [12.7, 34.4, 10, "45% C 2p, 35% H 1s"], [13.0, 34.9, 2, "45% C 2p, 34% H 1s"], [13.4, 43.2, 6, "53% C 2p, 30% O 2p"], [14.7, 37.3, 4, "46% C 2p, 24% O 2p"], [14.9, 39.2, 2, "41% C 2p, 31% O 2p"], [15.4, 27.4, 6, "59% C 2p, 25% H 1s"], [19.4, 40.4, 6, "31% H 1s, 29% C 2s"], [23.0, 41.2, 6, "45% C 2s, 26% H 1s"], [25.0, 30.5, 4, "67% La 5p"], [25.2, 25.6, 2, "93% La 5p"], [29.4, 64.3, 6, "59% O 2s"], [43.3, 17.3, 2, "97% La 5s", "DFT's"], [279.5, 435.6, 12, "99% C 1s", "DFT's"], [521.3, 793.8, 6, "100% O 1s", "DFT's"]], "BEB_cross_section_Å²": {"10 eV": 0.356, "12 eV": 1.7, "15 eV": 4.77, "20 eV": 11.2, "30 eV": 20.4, "50 eV": 28.3, "70 eV": 30.2, "100 eV": 29.6, "200 eV": 23.7, "500 eV": 14.0, "1000 eV": 8.52}, "its_peak": {"eV": 76, "Å²": 30.3}, "BEB_rate_coefficient_for_Maxwellian_electrons_m³_per_s": {"kT = 2 eV": 8.9e-16, "kT = 3 eV": 6.7e-15, "kT = 5 eV": 4.2e-14, "kT = 10 eV": 2.1e-13}, "agreement": "Its first level, at 9.22 eV, is 2% above ωB97M-V's vertical ionisation energy. Its peak is 14% above that on Hartree–Fock's levels, and its rate at kT = 3 eV is 38% above theirs."}, "in_ωB97M-V": {"dipole_moment_D": 2.73, "mean_polarisability_Å³": 20.1}, "atoms_in_ωB97X-D3(BJ)_Å": "La 0.000 0.000 0.000; C -1.659 0.472 3.797; C -1.466 1.618 2.808; O -0.924 1.169 1.602; H -2.095 0.828 4.745; H -0.692 -0.007 4.024; H -2.329 -0.294 3.373; H -2.442 2.111 2.626; H -0.808 2.387 3.261; C -2.111 -3.338 1.408; C -1.390 -3.275 0.065; O -0.842 -2.012 -0.169; H -2.927 -2.597 1.442; H -2.543 -4.336 1.586; H -1.414 -3.112 2.231; H -2.102 -3.534 -0.745; H -0.596 -4.047 0.038; C 3.863 -1.091 1.231; C 3.561 -0.059 0.149; O 2.188 0.082 -0.063; H 4.948 -1.200 1.391; H 3.455 -2.075 0.947; H 3.403 -0.790 2.187; H 4.062 -0.361 -0.793; H 4.005 0.915 0.439", "run_times": ["ωB97X-D3(BJ) relaxations of a neutral species, with its vibrations, and its single points in four functionals and with spin–orbit coupling, and its ions at that structure, its Hartree–Fock orbitals and its dipole in small fields, in PySCF (25 atoms): 1,602 s on 16 vCPUs (Intel Xeon).", "ωB97X-D3(BJ) single points of a neutral and its cation, with the neutral's Hartree–Fock orbitals and G0W0 levels, in PySCF (25 atoms): 233 s on 16 vCPUs (AMD EPYC)."]}